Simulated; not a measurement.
{"formula": "Rb2NiF6", "space_group": "Fm-3m", "property": "barrier to an ion's migration", "of": {"ion": "Rb", "charge": 1, "mechanism": "interstitial", "path": "the easiest"}, "method": {"name": "HSE06 in a supercell, on paths from nudged elastic bands in the learned potential PET-MAD", "program": "The DFT code, with UPET 0.3.1 and ASE 3.30 for the paths", "known_error": "In our tests on 21 barriers of charged defects in insulators, nearly all of them vacancies, HSE06 missed the measured one by 0.16 eV on average and was too low in 17, where r²SCAN missed by 0.13 eV."}, "notes": ["The barrier is the least energy, above the lowest form of one isolated interstitial, at which the hops that were found join into an endless path. The energy to make the interstitial, its binding to other defects, and zero-point motion are left out.", "The potential's own figures and the hops' lengths come from structures that the learned potential PET-MAD relaxed and DFT didn't. The potential was trained on r²SCAN, and has no notion of charge.", "HSE06 samples the supercell's whole zone with one special k-point.", "Within one search, any second potential only recalculates the energies, with no atom moved, and its figures aren't given here.", "Fixed settings of the search for hops, unless a run says otherwise: BFGS relaxes the defect's forms to 0.015 eV/Å or for 150 steps, whichever comes first. Each hop is first relaxed halfway along, in up to 5 of the roomiest ways past the atoms in between. Only hops that may bear on a barrier, and a few more, get a band, by one of those ways. Another way gets one only if its middle lies below that band's top, so a lower way can be missed. A band starts with 5 to 9 images between its ends, and has springs of 1 eV/Å² and the improved tangent. FIRE moves it to 0.3 eV/Å or for 25 steps, and then, with its top image climbing and looser limits for the others, to 0.04 eV/Å or for 80 steps. A band that passes a resting place is split there. A top image that hasn't settled is then moved on its own, by BFGS. A hop is given up if its ends relax to other places, if over 0.12 eV/Å is left on its top image, or if an atom jumps over 2.2 Å between images. In a larger cell BFGS relaxes each form and saddle to 0.01 eV/Å or for 110 steps, with a saddle kept from moving along its unstable mode, or along its band if none is found. It counts as lost there if its fastest atom's distance to one of its 4 nearest neighbours changes by over 0.3 Å. Any band still running 120 minutes into the search is stopped, and so is any relaxation at 180 minutes.", "Fixed settings of the denser bands in PET-MAD: up to 12 hops that still have no saddle, and may decide the easiest path or the barrier that was asked for, get such bands from two starts, and keep the lower. Those have 7 to 35 images between their ends, whatever number the run has set, and springs of 5 eV/Å². FIRE moves them whole for up to 250 steps, and only then do their top images climb, by BFGS. They are given up 220 minutes into the search, and in this potential the search's other two limits on time are 180 minutes longer than usual.", "Fixed settings of DFT's correction of a hop: it takes up to 10 quasi-Newton steps, which start from the potential's force constants and move no atom over 0.2 Å. They end once the next is predicted to change the energy by under 0.02 eV, or 0.06 after the last that is allowed, and that change is added. A saddle whose first forces reach 0.15 eV/Å (rms) is also tested by a step off it, if any step is left. HSE06 takes its own such steps after the semilocal functional's, from that one's geometry and force constants wherever it has settled the cell.", "The remaining notes are on the crystal's structure and ground state.", "In a compound of low-spin Fe, Co or Ni without moments, the gap in r²SCAN+U can be too wide as well as too narrow."], "caution": "Some of these results are doubtful; see the notes after them.", "values": {"barrier_eV": 1.8, "path_crosses_the_crystal": "in all three directions", "hops_calculated_in_DFT": [{"between": "two like interstitial sites", "atoms_move_by_Å": [3.64, 3.64], "saddle_above_the_lowest_form_eV": 1.8}], "neighbours_of_the_ion_that_moves_farthest": {"at_the_limiting_saddle": "3 F at 2.41 to 2.58 Å, 4 more F at 2.90 to 2.95 Å and 3 Ni at 3.35 to 3.66 Å", "nearest_other_atom_there": "Rb at 2.98 Å", "nearest_F_there_had_they_not_moved": "1.75 to 2.30 Å"}, "by_the_learned_potential_alone": {"barrier_without_size_correction_eV": null, "energies_along_the_limiting_hop_without_size_correction_eV": [0.0, 0.32, 1.22, 1.7, 1.75, 1.65, 1.06, 0.27, 0.0], "limiting_hop_bows_by_Å": 0.3}}, "structure": {"cell": {"a": 8.408}, "sites": [["Rb", "8c", 0.25, 0.25, 0.25], ["Ni", "4a", 0, 0, 0], ["F", "24e", 0.2117, 0, 0]], "relaxed_in": "r²SCAN+U (U = 2.4 eV on Ni)", "starting_structure": "a measured one from the Crystallography Open Database"}, "ground_state": {"method": "r²SCAN+U", "program": "dft", "energy_above_hull_meV_per_atom": 0, "magnetic_order": "none"}, "notes_on_the_results": {"notes": ["The supercell has 72 atoms and repeats every 11.9 Å, with the crystal's lattice held. The interstitial is made by adding Rb⁺, against a uniform background charge, so no polaron goes with it. The lattice is r²SCAN+U's, and HSE06's own could give another barrier. The potential has no notion of charge, so its own energies may be those of another charge.", "As the potential relaxes it in this supercell, without DFT, the interstitial is at (0.00, 0.00, 0.50), with 6 F at 2.50 Å.", "The barrier isn't corrected for the strain between the defect and its periodic copies, which is often worth 0.1 eV. The potential's correction, from a cell of 288 atoms (16.8 Å), wasn't applied, since its energies shift there against each other by up to 0.43 eV, which is more than strain would explain, so the cell's size may matter more than usual. With the larger cell's energies, the potential's own barrier would go from 1.75 to 1.32 eV. No elastic band was run there, and its forms and saddles were only relaxed again, so one of them may have turned into another.", "For comparison, r²SCAN+U by the DFT code puts the limiting saddle 1.84 eV above the same form of the interstitial, in the same supercell, where HSE06 has 1.80.", "On the interstitial as r²SCAN+U had relaxed it, HSE06 found forces of 0.23 eV/Å (rms), and took 1 step, which moved atoms by up to 0.02 Å. On the saddle as r²SCAN+U had relaxed it, HSE06 found forces of 0.23 eV/Å (rms), and took 1 step, which moved atoms by up to 0.04 Å.", "The potential's own barrier has no value, since the top of a hop that may decide the barrier changes from 1.75 to 1.32 eV between supercells of 72 and 288 atoms. Taken as they stand, its energies give 1.75 eV in this supercell.", "The search follows a limited number of forms and hops, and can miss a lower path. Of 2 candidate hops, all were followed to a saddle, and 1 of those proved to be several hops in a row."]}, "run_times": {"this_property": ["HSE06 single point, 6 runs: from 7 s (9 atoms, 3×3×3 k-mesh) to 2.4 min (73 atoms, 1 k-point, charged cell) on 16 vCPUs (Intel Xeon), summing to 8.1 min.", "r²SCAN+U single point, 5 runs: from 2 s (9 atoms, 3×3×3 k-mesh) to 13 s (73 atoms, 1 k-point, charged cell) on 4 vCPUs (AMD EPYC), summing to 52 s.", "The learned potential PET-MAD, relaxations and nudged elastic bands for an interstitial's hops, then single points of the smaller cell in PET-OMat (73 atoms, at least 2 paths, minima and saddles relaxed again with 289 atoms): 8.6 min on 16 vCPUs (AMD EPYC).", "The learned potential PET-MAD, finite-difference Hessian to precondition DFT's steps, 2 runs (73 atoms): 76 to 89 s each on 4 vCPUs (AMD EPYC).", "Together these used 4.7 vCPU-hours."]}}